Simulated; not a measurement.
{"material": "amorphous Nb₀.₆Ga₀.₄O₂.₁ on GaN", "family": "amorphous insulators on GaN and silicon carbide", "design": {"channel": "GaN", "host": "Nb", "guest": "Ga", "share": 0.4, "nitrogen": 0}, "what": "one periodic stack of amorphous Nb₀.₆Ga₀.₄O₂.₁ and GaN(0001), with two interfaces", "formula": "Ga134Nb22H18N120O85", "method": "Quenched from the melt with the learned potential PET-MAD, and partly relaxed in r²SCAN with the channel's inner planes held. The barriers use this stack's line-up, HSE06 edges for the channel, and dielectric-dependent PBE0 edges for the vibrating glass. The channel is two mirrored halves, whose backs are capped with hydrogen and face each other across a gap.", "check_against_measurements": {"summary": "Barriers for holes were compared with 18 photoemission values from three groups, mostly of simple oxides on GaN. A change of insulator within one group's values was 0.63 eV off, against 1.03 eV for predicting no change, but among the metal oxides alone it was hardly better than predicting no change. Barriers for electrons failed the same check (1.6 eV off, no better than no change), and oxynitrides, the interface's own dipole and the other properties are unchecked.", "properties": {"barrier for holes": {"bar": "missed, with an error in a change of 0.63 eV, where 0.5 was allowed and predicting no change gives 1.03", "least_change_taken_as_resolved": "0.65 eV"}}, "failed": {"barrier for electrons": "an error in a change of 1.63 eV, against a bar of 0.50 and 1.60 for predicting no change"}}, "known_limit": "Against 12 measured cases on GaN and SiC, ten of this method's conduction edges were within about 0.8 eV, as often high as low. MgO's was about 3 eV too low, and that of an oxide of Al and Ti 1.5 eV too high. So a change in the barrier for electrons between insulators was no better than predicting none.", "caveats": ["By our own rule, a cell is partly crystallised if its cations' strongest Bragg peak is over half a perfect crystal's. Glassy ones have 0.15 to 0.4 of it, and some lie between.", "The hybrid's gaps of these glasses can miss those of real films by about 2 eV either way. Silica's is 9.9 eV against a measured 8.9 (Afanas'ev and Stesmans, 2000), and MgO's barriers on GaN are 2.3 eV for holes and 0.1 for electrons, against a measured 1.2 and 2.8 (Supardan and colleagues, 2019)."], "quench_ps": 13.8, "partly_crystallised": false, "strongest_bragg_peak_of_the_cations": 0.183, "barriers_ev": {"electrons": 0.928, "holes": 1.469}, "r2scan_gap_at_one_k_point_ev": 2.423, "largest_force_left_ev_angstrom": 0.081, "structure_from_learned_potential": {"lattice_angstrom": [[9.567, 5.524, 0.0], [-9.567, 5.524, 0.0], [0.0, 0.0, 51.62]], "sites_fractional": [["Ga", 0.0033, 0.5006, 0.5437], ["Ga", 0.1697, 0.831, 0.5426], ["Ga", 0.003, 0.0055, 0.5417], ["Ga", 0.1733, 0.3386, 0.5443], ["Ga", 0.337, 0.6697, 0.5417], ["Ga", 0.3318, 0.1652, 0.5441], ["Ga", 0.4995, 0.4961, 0.5423], ["Ga", 0.6725, 0.8324, 0.5429], ["Ga", 0.5071, 0.0026, 0.543], ["Ga", 0.6647, 0.3278, 0.5435], ["Ga", 0.8348, 0.6665, 0.5443], ["Ga", 0.8388, 0.1707, 0.5452], ["N", 0.1676, 0.6659, 0.5302], ["N", 0.3363, 0.0001, 0.5318], ["N", 0.1701, 0.1711, 0.5309], ["N", 0.3364, 0.5034, 0.5305], ["N", 0.5076, 0.836, 0.5308], ["N", 0.4994, 0.3276, 0.5306], ["N", 0.6682, 0.6626, 0.5311], ["N", 0.8351, 0.0031, 0.5309], ["N", 0.6721, 0.167, 0.5308], ["N", 0.833, 0.4984, 0.5325], ["N", 0.0022, 0.8344, 0.5313], ["N", 0.0056, 0.3364, 0.5313], ["Ga", 0.1663, 0.6661, 0.4928], ["Ga", 0.334, 0.0005, 0.4935], ["Ga", 0.1676, 0.168, 0.4932], ["Ga", 0.3332, 0.4999, 0.493], ["Ga", 0.5015, 0.8341, 0.4931], ["Ga", 0.4999, 0.332, 0.4932], ["Ga", 0.6669, 0.6659, 0.4933], ["Ga", 0.8333, 0.0012, 0.4933], ["Ga", 0.668, 0.1668, 0.4934], ["Ga", 0.8332, 0.4996, 0.4939], ["Ga", 0.0, 0.8332, 0.4933], ["Ga", 0.0007, 0.3334, 0.4937], ["N", 0.0, 0.5, 0.4808], ["N", 0.1667, 0.8333, 0.4808], ["N", 0.0, 0.0, 0.4808], ["N", 0.1667, 0.3333, 0.4808], ["N", 0.3333, 0.6667, 0.4808], ["N", 0.3333, 0.1667, 0.4808], ["N", 0.5, 0.5, 0.4808], ["N", 0.6667, 0.8333, 0.4808], ["N", 0.5, 0.0, 0.4808], ["N", 0.6667, 0.3333, 0.4808], ["N", 0.8333, 0.6667, 0.4808], ["N", 0.8333, 0.1667, 0.4808], ["Ga", 0.0, 0.5, 0.4429], ["Ga", 0.1667, 0.8333, 0.4429], ["Ga", 0.0, 0.0, 0.4429], ["Ga", 0.1667, 0.3333, 0.4429], ["Ga", 0.3333, 0.6667, 0.4429], ["Ga", 0.3333, 0.1667, 0.4429], ["Ga", 0.5, 0.5, 0.4429], ["Ga", 0.6667, 0.8333, 0.4429], ["Ga", 0.5, 0.0, 0.4429], ["Ga", 0.6667, 0.3333, 0.4429], ["Ga", 0.8333, 0.6667, 0.4429], ["Ga", 0.8333, 0.1667, 0.4429], ["N", 0.1667, 0.6667, 0.4305], ["N", 0.3333, 1.0, 0.4305], ["N", 0.1667, 0.1667, 0.4305], ["N", 0.3333, 0.5, 0.4305], ["N", 0.5, 0.8333, 0.4305], ["N", 0.5, 0.3333, 0.4305], ["N", 0.6667, 0.6667, 0.4305], ["N", 0.8333, 1.0, 0.4305], ["N", 0.6667, 0.1667, 0.4305], ["N", 0.8333, 0.5, 0.4305], ["N", 0.0, 0.8333, 0.4305], ["N", 1.0, 0.3333, 0.4305], ["Ga", 0.1667, 0.6667, 0.3926], ["Ga", 0.3333, 1.0, 0.3926], ["Ga", 0.1667, 0.1667, 0.3926], ["Ga", 0.3333, 0.5, 0.3926], ["Ga", 0.5, 0.8333, 0.3926], ["Ga", 0.5, 0.3333, 0.3926], ["Ga", 0.6667, 0.6667, 0.3926], ["Ga", 0.8333, 1.0, 0.3926], ["Ga", 0.6667, 0.1667, 0.3926], ["Ga", 0.8333, 0.5, 0.3926], ["Ga", 0.0, 0.8333, 0.3926], ["Ga", 1.0, 0.3333, 0.3926], ["N", 0.0, 0.5, 0.3802], ["N", 0.1667, 0.8333, 0.3802], ["N", 0.0, 0.0, 0.3802], ["N", 0.1667, 0.3333, 0.3802], ["N", 0.3333, 0.6667, 0.3802], ["N", 0.3333, 0.1667, 0.3802], ["N", 0.5, 0.5, 0.3802], ["N", 0.6667, 0.8333, 0.3802], ["N", 0.5, 0.0, 0.3802], ["N", 0.6667, 0.3333, 0.3802], ["N", 0.8333, 0.6667, 0.3802], ["N", 0.8333, 0.1667, 0.3802], ["Ga", 0.0, 0.5, 0.3423], ["Ga", 0.1667, 0.8333, 0.3423], ["Ga", 0.0, 0.0, 0.3423], ["Ga", 0.1667, 0.3333, 0.3423], ["Ga", 0.3333, 0.6667, 0.3423], ["Ga", 0.3333, 0.1667, 0.3423], ["Ga", 0.5, 0.5, 0.3423], ["Ga", 0.6667, 0.8333, 0.3423], ["Ga", 0.5, 0.0, 0.3423], ["Ga", 0.6667, 0.3333, 0.3423], ["Ga", 0.8333, 0.6667, 0.3423], ["Ga", 0.8333, 0.1667, 0.3423], ["N", 0.1667, 0.6667, 0.3299], ["N", 0.3333, 1.0, 0.3299], ["N", 0.1667, 0.1667, 0.3299], ["N", 0.3333, 0.5, 0.3299], ["N", 0.5, 0.8333, 0.3299], ["N", 0.5, 0.3333, 0.3299], ["N", 0.6667, 0.6667, 0.3299], ["N", 0.8333, 1.0, 0.3299], ["N", 0.6667, 0.1667, 0.3299], ["N", 0.8333, 0.5, 0.3299], ["N", 0.0, 0.8333, 0.3299], ["N", 1.0, 0.3333, 0.3299], ["H", 0.3333, 1.0, 0.3101], ["H", 0.1667, 0.1667, 0.3101], ["H", 0.3333, 0.5, 0.3101], ["H", 0.5, 0.8333, 0.3101], ["H", 0.6667, 0.6667, 0.3101], ["H", 0.6667, 0.1667, 0.3101], ["H", 0.8333, 0.5, 0.3101], ["H", 0.0, 0.8333, 0.3101], ["H", 1.0, 0.3333, 0.3101], ["Ga", 0.0008, 0.5025, 0.0002], ["Ga", 0.1667, 0.8399, 0.0005], ["Ga", 0.0022, 0.0044, 0.001], ["Ga", 0.1685, 0.3415, 0.0], ["Ga", 0.3351, 0.6699, 0.0004], ["Ga", 0.3321, 0.168, 0.9985], ["Ga", 0.5001, 0.5035, 0.0012], ["Ga", 0.6748, 0.8337, 0.9992], ["Ga", 0.5005, 0.0032, 0.0004], ["Ga", 0.6678, 0.3366, 0.0013], ["Ga", 0.8333, 0.6666, 0.0013], ["Ga", 0.841, 0.1727, 0.9992], ["N", 0.1671, 0.6709, 0.012], ["N", 0.3348, 0.0053, 0.0131], ["N", 0.171, 0.1749, 0.012], ["N", 0.334, 0.5051, 0.0134], ["N", 0.5065, 0.837, 0.0113], ["N", 0.4982, 0.3338, 0.012], ["N", 0.6674, 0.6668, 0.0134], ["N", 0.8354, 0.0046, 0.0122], ["N", 0.6709, 0.1689, 0.0117], ["N", 0.8346, 0.5006, 0.0133], ["N", 0.9989, 0.8355, 0.0129], ["N", 0.002, 0.3381, 0.0132], ["Ga", 0.1666, 0.667, 0.05], ["Ga", 0.3335, 0.0012, 0.0504], ["Ga", 0.1682, 0.1684, 0.05], ["Ga", 0.333, 0.5005, 0.0506], ["Ga", 0.5014, 0.8338, 0.0497], ["Ga", 0.499, 0.3328, 0.0501], ["Ga", 0.6667, 0.6668, 0.0506], ["Ga", 0.8335, 0.0008, 0.05], ["Ga", 0.6678, 0.1668, 0.0499], ["Ga", 0.8338, 0.5, 0.0507], ["Ga", 0.0, 0.8336, 0.0505], ["Ga", 0.0003, 0.3338, 0.0504], ["N", 0.0, 0.5, 0.0627], ["N", 0.1667, 0.8333, 0.0627], ["N", 0.0, 0.0, 0.0627], ["N", 0.1667, 0.3333, 0.0627], ["N", 0.3333, 0.6667, 0.0627], ["N", 0.3333, 0.1667, 0.0627], ["N", 0.5, 0.5, 0.0627], ["N", 0.6667, 0.8333, 0.0627], ["N", 0.5, 0.0, 0.0627], ["N", 0.6667, 0.3333, 0.0627], ["N", 0.8333, 0.6667, 0.0627], ["N", 0.8333, 0.1667, 0.0627], ["Ga", 0.0, 0.5, 0.1006], ["Ga", 0.1667, 0.8333, 0.1006], ["Ga", 0.0, 0.0, 0.1006], ["Ga", 0.1667, 0.3333, 0.1006], ["Ga", 0.3333, 0.6667, 0.1006], ["Ga", 0.3333, 0.1667, 0.1006], ["Ga", 0.5, 0.5, 0.1006], ["Ga", 0.6667, 0.8333, 0.1006], ["Ga", 0.5, 0.0, 0.1006], ["Ga", 0.6667, 0.3333, 0.1006], ["Ga", 0.8333, 0.6667, 0.1006], ["Ga", 0.8333, 0.1667, 0.1006], ["N", 0.1667, 0.6667, 0.113], ["N", 0.3333, 1.0, 0.113], ["N", 0.1667, 0.1667, 0.113], ["N", 0.3333, 0.5, 0.113], ["N", 0.5, 0.8333, 0.113], ["N", 0.5, 0.3333, 0.113], ["N", 0.6667, 0.6667, 0.113], ["N", 0.8333, 1.0, 0.113], ["N", 0.6667, 0.1667, 0.113], ["N", 0.8333, 0.5, 0.113], ["N", 0.0, 0.8333, 0.113], ["N", 1.0, 0.3333, 0.113], ["Ga", 0.1667, 0.6667, 0.1509], ["Ga", 0.3333, 1.0, 0.1509], ["Ga", 0.1667, 0.1667, 0.1509], ["Ga", 0.3333, 0.5, 0.1509], ["Ga", 0.5, 0.8333, 0.1509], ["Ga", 0.5, 0.3333, 0.1509], ["Ga", 0.6667, 0.6667, 0.1509], ["Ga", 0.8333, 1.0, 0.1509], ["Ga", 0.6667, 0.1667, 0.1509], ["Ga", 0.8333, 0.5, 0.1509], ["Ga", 0.0, 0.8333, 0.1509], ["Ga", 1.0, 0.3333, 0.1509], ["N", 0.0, 0.5, 0.1633], ["N", 0.1667, 0.8333, 0.1633], ["N", 0.0, 0.0, 0.1633], ["N", 0.1667, 0.3333, 0.1633], ["N", 0.3333, 0.6667, 0.1633], ["N", 0.3333, 0.1667, 0.1633], ["N", 0.5, 0.5, 0.1633], ["N", 0.6667, 0.8333, 0.1633], ["N", 0.5, 0.0, 0.1633], ["N", 0.6667, 0.3333, 0.1633], ["N", 0.8333, 0.6667, 0.1633], ["N", 0.8333, 0.1667, 0.1633], ["Ga", 0.0, 0.5, 0.2013], ["Ga", 0.1667, 0.8333, 0.2013], ["Ga", 0.0, 0.0, 0.2013], ["Ga", 0.1667, 0.3333, 0.2013], ["Ga", 0.3333, 0.6667, 0.2013], ["Ga", 0.3333, 0.1667, 0.2013], ["Ga", 0.5, 0.5, 0.2013], ["Ga", 0.6667, 0.8333, 0.2013], ["Ga", 0.5, 0.0, 0.2013], ["Ga", 0.6667, 0.3333, 0.2013], ["Ga", 0.8333, 0.6667, 0.2013], ["Ga", 0.8333, 0.1667, 0.2013], ["N", 0.1667, 0.6667, 0.2137], ["N", 0.3333, 1.0, 0.2137], ["N", 0.1667, 0.1667, 0.2137], ["N", 0.3333, 0.5, 0.2137], ["N", 0.5, 0.8333, 0.2137], ["N", 0.5, 0.3333, 0.2137], ["N", 0.6667, 0.6667, 0.2137], ["N", 0.8333, 1.0, 0.2137], ["N", 0.6667, 0.1667, 0.2137], ["N", 0.8333, 0.5, 0.2137], ["N", 0.0, 0.8333, 0.2137], ["N", 1.0, 0.3333, 0.2137], ["H", 0.3333, 1.0, 0.2334], ["H", 0.1667, 0.1667, 0.2334], ["H", 0.3333, 0.5, 0.2334], ["H", 0.5, 0.8333, 0.2334], ["H", 0.6667, 0.6667, 0.2334], ["H", 0.6667, 0.1667, 0.2334], ["H", 0.8333, 0.5, 0.2334], ["H", 0.0, 0.8333, 0.2334], ["H", 1.0, 0.3333, 0.2334], ["O", 0.0414, 0.7315, 0.8336], ["O", 0.7226, 0.2919, 0.6294], ["Nb", 0.3556, 0.5089, 0.9404], ["O", 0.4869, 0.1027, 0.8584], ["O", 0.0159, 0.5106, 0.58], ["Nb", 0.594, 0.5127, 0.8039], ["Nb", 0.3436, 0.6442, 0.7912], ["O", 0.8267, 0.6402, 0.9662], ["O", 0.7438, 0.6698, 0.81], ["O", 0.5681, 0.1373, 0.7744], ["Nb", 0.0026, 0.3495, 0.9418], ["O", 0.0617, 0.1696, 0.6766], ["O", 0.6644, 0.038, 0.8938], ["O", 0.4437, 0.5464, 0.7948], ["Nb", 0.5605, 0.1731, 0.6072], ["Nb", 0.3118, 0.8236, 0.9446], ["Ga", 0.7812, 0.5613, 0.8872], ["Ga", 0.2081, 0.9772, 0.5994], ["O", 0.1064, 0.1181, 0.9146], ["O", 0.8594, 0.1971, 0.5799], ["O", 0.2957, 0.9442, 0.8029], ["O", 0.4771, 0.5194, 0.9665], ["O", 0.0361, 0.718, 0.7762], ["O", 0.616, 0.4314, 0.7726], ["O", 0.9997, 0.5412, 0.7276], ["O", 0.0063, 0.933, 0.8174], ["Ga", 0.5222, 0.286, 0.8603], ["O", 0.7348, 0.8389, 0.9124], ["Nb", 0.7957, 0.7629, 0.9378], ["O", 0.0088, 0.3476, 0.6291], ["O", 0.3692, 0.2869, 0.8716], ["O", 0.0003, 0.009, 0.578], ["O", 0.3553, 0.7135, 0.5763], ["O", 0.5318, 0.8322, 0.867], ["Nb", 0.6643, 0.9231, 0.6452], ["O", 0.5931, 0.022, 0.6276], ["O", 0.4477, 0.8791, 0.9205], ["O", 0.9828, 0.845, 0.9281], ["O", 0.4611, 0.4408, 0.5757], ["O", 0.2826, 0.7033, 0.6287], ["O", 0.9678, 0.6219, 0.8883], ["Nb", 0.3827, 0.621, 0.6432], ["O", 0.0986, 0.2626, 0.8721], ["Nb", 0.1343, 0.779, 0.8947], ["Ga", 0.0138, 0.6689, 0.5963], ["Ga", 0.4699, 0.9789, 0.7939], ["O", 0.9645, 0.582, 0.6284], ["O", 0.5905, 0.9939, 0.8197], ["O", 0.9019, 0.2083, 0.9116], ["O", 0.5326, 0.78, 0.6159], ["Nb", 0.7405, 0.2359, 0.899], ["O", 0.0785, 0.9015, 0.8745], ["O", 0.8629, 0.4, 0.7743], ["O", 0.2531, 0.7631, 0.8728], ["Nb", 0.0987, 0.8358, 0.8055], ["O", 0.1952, 0.2384, 0.6256], ["O", 0.468, 0.267, 0.6186], ["O", 0.1755, 0.8175, 0.579], ["Ga", 0.9705, 0.1148, 0.8915], ["O", 0.1765, 0.5491, 0.7737], ["O", 0.4425, 0.8185, 0.7769], ["O", 0.6314, 0.2833, 0.5785], ["O", 0.3345, 0.6878, 0.9643], ["Nb", 0.6841, 0.3146, 0.7621], ["O", 0.3103, 0.6738, 0.8242], ["Ga", 0.5084, 0.1743, 0.9502], ["Nb", 0.4134, 0.8399, 0.6026], ["O", 0.7393, 0.5758, 0.9217], ["O", 0.1861, 0.8707, 0.9654], ["O", 0.18, 0.3508, 0.5804], ["O", 0.1665, 0.4274, 0.9186], ["O", 0.7829, 0.6862, 0.8638], ["O", 0.3664, 0.3754, 0.9203], ["O", 0.1601, 0.6894, 0.9249], ["Nb", 0.8853, 0.4171, 0.6458], ["O", 0.1714, 0.3883, 0.9651], ["O", 0.6964, 0.3321, 0.7263], ["O", 0.657, 0.3346, 0.9652], ["O", 0.7535, 0.0403, 0.6727], ["O", 0.8923, 0.2026, 0.9642], ["O", 0.9588, 0.3545, 0.6761], ["Nb", 0.2717, 0.3643, 0.8866], ["O", 0.5176, 0.0069, 0.5792], ["O", 0.5599, 0.3838, 0.8296], ["O", 0.865, 0.6858, 0.5808], ["O", 0.685, 0.3745, 0.8799], ["Ga", 0.9138, 0.168, 0.6892], ["O", 0.2522, 0.9528, 0.9188], ["Nb", 0.6091, 0.0369, 0.8548], ["O", 0.2901, 0.144, 0.5802], ["Ga", 0.0165, 0.3432, 0.5928], ["O", 0.2508, 0.4788, 0.663], ["O", 0.9745, 0.4838, 0.9642], ["O", 0.8117, 0.9123, 0.6288], ["Ga", 0.5719, 0.8391, 0.9039], ["O", 0.8713, 0.2327, 0.7184], ["Ga", 0.8082, 0.487, 0.9478], ["Nb", 0.3476, 0.3297, 0.6029], ["O", 0.7352, 0.8262, 0.966], ["O", 0.0453, 0.0274, 0.9667], ["O", 0.5833, 0.194, 0.9182], ["Ga", 0.1232, 0.2983, 0.6511], ["O", 0.86, 0.3939, 0.9231], ["O", 0.7675, 0.2124, 0.8606], ["O", 0.7213, 0.8222, 0.5769], ["O", 0.4177, 0.5013, 0.6235], ["Ga", 0.3545, 0.6922, 0.8587], ["Nb", 0.933, 0.8553, 0.8523], ["Nb", 0.1534, 0.0261, 0.9395], ["O", 0.338, 0.1626, 0.9607], ["Ga", 0.0246, 0.5608, 0.7631], ["O", 0.4793, 0.0088, 0.965], ["Nb", 0.8734, 0.3972, 0.7071], ["Nb", 0.8749, 0.8634, 0.5977], ["O", 0.3638, 0.9924, 0.6157], ["O", 0.4637, 0.6548, 0.9191], ["O", 0.5328, 0.759, 0.6645], ["O", 0.8165, 0.4625, 0.6771], ["O", 0.3424, 0.5318, 0.8694], ["O", 0.8841, 0.9811, 0.8664], ["O", 0.0378, 0.8581, 0.6143]]}, "structure_after_r2scan": {"lattice_angstrom": [[9.567, 5.524, 0.0], [-9.567, 5.524, 0.0], [0.0, 0.0, 51.62]], "sites_fractional": [["Ga", 0.0015, 0.5002, 0.5437], ["Ga", 0.1679, 0.8303, 0.5426], ["Ga", 0.0008, 0.0041, 0.542], ["Ga", 0.1706, 0.3377, 0.5442], ["Ga", 0.3354, 0.6692, 0.5417], ["Ga", 0.3296, 0.1641, 0.5442], ["Ga", 0.4972, 0.4946, 0.5425], ["Ga", 0.6705, 0.8316, 0.5428], ["Ga", 0.5051, 0.0018, 0.543], ["Ga", 0.6624, 0.3266, 0.5436], ["Ga", 0.8329, 0.6655, 0.5441], ["Ga", 0.8366, 0.1696, 0.5449], ["N", 0.1661, 0.6653, 0.5302], ["N", 0.3345, 0.9994, 0.5317], ["N", 0.1679, 0.1701, 0.531], ["N", 0.3346, 0.5026, 0.5306], ["N", 0.5059, 0.8356, 0.5308], ["N", 0.4973, 0.3267, 0.5306], ["N", 0.6659, 0.6612, 0.5311], ["N", 0.8337, 0.002, 0.5308], ["N", 0.6701, 0.1663, 0.5308], ["N", 0.8311, 0.4974, 0.5324], ["N", 0.0005, 0.8338, 0.5313], ["N", 0.0037, 0.336, 0.5312], ["Ga", 0.1661, 0.6661, 0.4929], ["Ga", 0.3337, 0.0005, 0.4935], ["Ga", 0.1673, 0.1679, 0.4933], ["Ga", 0.333, 0.4999, 0.4931], ["Ga", 0.5013, 0.8342, 0.4931], ["Ga", 0.4996, 0.3319, 0.4932], ["Ga", 0.6666, 0.6657, 0.4933], ["Ga", 0.8332, 0.0011, 0.4933], ["Ga", 0.6677, 0.1667, 0.4934], ["Ga", 0.8328, 0.4994, 0.4938], ["Ga", 0.9999, 0.8333, 0.4934], ["Ga", 0.0006, 0.3335, 0.4936], ["N", 0.0, 0.5, 0.4808], ["N", 0.1667, 0.8333, 0.4808], ["N", 0.0, 0.0, 0.4808], ["N", 0.1667, 0.3333, 0.4808], ["N", 0.3333, 0.6667, 0.4808], ["N", 0.3333, 0.1667, 0.4808], ["N", 0.5, 0.5, 0.4808], ["N", 0.6667, 0.8333, 0.4808], ["N", 0.5, 0.0, 0.4808], ["N", 0.6667, 0.3333, 0.4808], ["N", 0.8333, 0.6667, 0.4808], ["N", 0.8333, 0.1667, 0.4808], ["Ga", 0.0, 0.5, 0.4429], ["Ga", 0.1667, 0.8333, 0.4429], ["Ga", 0.0, 0.0, 0.4429], ["Ga", 0.1667, 0.3333, 0.4429], ["Ga", 0.3333, 0.6667, 0.4429], ["Ga", 0.3333, 0.1667, 0.4429], ["Ga", 0.5, 0.5, 0.4429], ["Ga", 0.6667, 0.8333, 0.4429], ["Ga", 0.5, 0.0, 0.4429], ["Ga", 0.6667, 0.3333, 0.4429], ["Ga", 0.8333, 0.6667, 0.4429], ["Ga", 0.8333, 0.1667, 0.4429], ["N", 0.1667, 0.6667, 0.4305], ["N", 0.3333, 1.0, 0.4305], ["N", 0.1667, 0.1667, 0.4305], ["N", 0.3333, 0.5, 0.4305], ["N", 0.5, 0.8333, 0.4305], ["N", 0.5, 0.3333, 0.4305], ["N", 0.6667, 0.6667, 0.4305], ["N", 0.8333, 1.0, 0.4305], ["N", 0.6667, 0.1667, 0.4305], ["N", 0.8333, 0.5, 0.4305], ["N", 0.0, 0.8333, 0.4305], ["N", 1.0, 0.3333, 0.4305], ["Ga", 0.1667, 0.6667, 0.3926], ["Ga", 0.3333, 1.0, 0.3926], ["Ga", 0.1667, 0.1667, 0.3926], ["Ga", 0.3333, 0.5, 0.3926], ["Ga", 0.5, 0.8333, 0.3926], ["Ga", 0.5, 0.3333, 0.3926], ["Ga", 0.6667, 0.6667, 0.3926], ["Ga", 0.8333, 1.0, 0.3926], ["Ga", 0.6667, 0.1667, 0.3926], ["Ga", 0.8333, 0.5, 0.3926], ["Ga", 0.0, 0.8333, 0.3926], ["Ga", 1.0, 0.3333, 0.3926], ["N", 0.0, 0.5, 0.3802], ["N", 0.1667, 0.8333, 0.3802], ["N", 0.0, 0.0, 0.3802], ["N", 0.1667, 0.3333, 0.3802], ["N", 0.3333, 0.6667, 0.3802], ["N", 0.3333, 0.1667, 0.3802], ["N", 0.5, 0.5, 0.3802], ["N", 0.6667, 0.8333, 0.3802], ["N", 0.5, 0.0, 0.3802], ["N", 0.6667, 0.3333, 0.3802], ["N", 0.8333, 0.6667, 0.3802], ["N", 0.8333, 0.1667, 0.3802], ["Ga", 0.0, 0.5, 0.3423], ["Ga", 0.1667, 0.8333, 0.3423], ["Ga", 0.0, 0.0, 0.3423], ["Ga", 0.1667, 0.3333, 0.3423], ["Ga", 0.3333, 0.6667, 0.3423], ["Ga", 0.3333, 0.1667, 0.3423], ["Ga", 0.5, 0.5, 0.3423], ["Ga", 0.6667, 0.8333, 0.3423], ["Ga", 0.5, 0.0, 0.3423], ["Ga", 0.6667, 0.3333, 0.3423], ["Ga", 0.8333, 0.6667, 0.3423], ["Ga", 0.8333, 0.1667, 0.3423], ["N", 0.1667, 0.6667, 0.3299], ["N", 0.3333, 1.0, 0.3299], ["N", 0.1667, 0.1667, 0.3299], ["N", 0.3333, 0.5, 0.3299], ["N", 0.5, 0.8333, 0.3299], ["N", 0.5, 0.3333, 0.3299], ["N", 0.6667, 0.6667, 0.3299], ["N", 0.8333, 1.0, 0.3299], ["N", 0.6667, 0.1667, 0.3299], ["N", 0.8333, 0.5, 0.3299], ["N", 0.0, 0.8333, 0.3299], ["N", 1.0, 0.3333, 0.3299], ["H", 0.3333, 1.0, 0.3101], ["H", 0.1667, 0.1667, 0.3101], ["H", 0.3333, 0.5, 0.3101], ["H", 0.5, 0.8333, 0.3101], ["H", 0.6667, 0.6667, 0.3101], ["H", 0.6667, 0.1667, 0.3101], ["H", 0.8333, 0.5, 0.3101], ["H", 0.0, 0.8333, 0.3101], ["H", 1.0, 0.3333, 0.3101], ["Ga", 0.9974, 0.4984, 0.9998], ["Ga", 0.1645, 0.8368, 0.0005], ["Ga", 1.0, 0.0017, 0.001], ["Ga", 0.1655, 0.3387, 0.0001], ["Ga", 0.3326, 0.6669, 0.0007], ["Ga", 0.3295, 0.1648, 0.9983], ["Ga", 0.4975, 0.501, 0.0006], ["Ga", 0.6726, 0.8309, 0.9994], ["Ga", 0.4978, 0.9991, 0.0006], ["Ga", 0.6648, 0.3328, 0.0012], ["Ga", 0.8305, 0.663, 0.0013], ["Ga", 0.8379, 0.1688, 0.9995], ["N", 0.1641, 0.6675, 0.0119], ["N", 0.3324, 0.0027, 0.0131], ["N", 0.1691, 0.1723, 0.0119], ["N", 0.3319, 0.5021, 0.0133], ["N", 0.5044, 0.8339, 0.0115], ["N", 0.4958, 0.3315, 0.0117], ["N", 0.6648, 0.6636, 0.0133], ["N", 0.8337, 0.0016, 0.0123], ["N", 0.6682, 0.1657, 0.0117], ["N", 0.832, 0.4971, 0.0132], ["N", 0.9966, 0.8326, 0.0127], ["N", 0.9994, 0.3351, 0.0131], ["Ga", 0.1659, 0.6665, 0.05], ["Ga", 0.3332, 0.001, 0.0504], ["Ga", 0.168, 0.1682, 0.0499], ["Ga", 0.3329, 0.5001, 0.0505], ["Ga", 0.5011, 0.8335, 0.0498], ["Ga", 0.4986, 0.3327, 0.0499], ["Ga", 0.6663, 0.6663, 0.0506], ["Ga", 0.8332, 0.0004, 0.0501], ["Ga", 0.6674, 0.1664, 0.05], ["Ga", 0.8335, 0.4996, 0.0506], ["Ga", 0.9996, 0.8331, 0.0504], ["Ga", 0.0, 0.3337, 0.0504], ["N", 0.0, 0.5, 0.0627], ["N", 0.1667, 0.8333, 0.0627], ["N", 0.0, 0.0, 0.0627], ["N", 0.1667, 0.3333, 0.0627], ["N", 0.3333, 0.6667, 0.0627], ["N", 0.3333, 0.1667, 0.0627], ["N", 0.5, 0.5, 0.0627], ["N", 0.6667, 0.8333, 0.0627], ["N", 0.5, 0.0, 0.0627], ["N", 0.6667, 0.3333, 0.0627], ["N", 0.8333, 0.6667, 0.0627], ["N", 0.8333, 0.1667, 0.0627], ["Ga", 0.0, 0.5, 0.1006], ["Ga", 0.1667, 0.8333, 0.1006], ["Ga", 0.0, 0.0, 0.1006], ["Ga", 0.1667, 0.3333, 0.1006], ["Ga", 0.3333, 0.6667, 0.1006], ["Ga", 0.3333, 0.1667, 0.1006], ["Ga", 0.5, 0.5, 0.1006], ["Ga", 0.6667, 0.8333, 0.1006], ["Ga", 0.5, 0.0, 0.1006], ["Ga", 0.6667, 0.3333, 0.1006], ["Ga", 0.8333, 0.6667, 0.1006], ["Ga", 0.8333, 0.1667, 0.1006], ["N", 0.1667, 0.6667, 0.113], ["N", 0.3333, 1.0, 0.113], ["N", 0.1667, 0.1667, 0.113], ["N", 0.3333, 0.5, 0.113], ["N", 0.5, 0.8333, 0.113], ["N", 0.5, 0.3333, 0.113], ["N", 0.6667, 0.6667, 0.113], ["N", 0.8333, 1.0, 0.113], ["N", 0.6667, 0.1667, 0.113], ["N", 0.8333, 0.5, 0.113], ["N", 0.0, 0.8333, 0.113], ["N", 1.0, 0.3333, 0.113], ["Ga", 0.1667, 0.6667, 0.1509], ["Ga", 0.3333, 1.0, 0.1509], ["Ga", 0.1667, 0.1667, 0.1509], ["Ga", 0.3333, 0.5, 0.1509], ["Ga", 0.5, 0.8333, 0.1509], ["Ga", 0.5, 0.3333, 0.1509], ["Ga", 0.6667, 0.6667, 0.1509], ["Ga", 0.8333, 1.0, 0.1509], ["Ga", 0.6667, 0.1667, 0.1509], ["Ga", 0.8333, 0.5, 0.1509], ["Ga", 0.0, 0.8333, 0.1509], ["Ga", 1.0, 0.3333, 0.1509], ["N", 0.0, 0.5, 0.1633], ["N", 0.1667, 0.8333, 0.1633], ["N", 0.0, 0.0, 0.1633], ["N", 0.1667, 0.3333, 0.1633], ["N", 0.3333, 0.6667, 0.1633], ["N", 0.3333, 0.1667, 0.1633], ["N", 0.5, 0.5, 0.1633], ["N", 0.6667, 0.8333, 0.1633], ["N", 0.5, 0.0, 0.1633], ["N", 0.6667, 0.3333, 0.1633], ["N", 0.8333, 0.6667, 0.1633], ["N", 0.8333, 0.1667, 0.1633], ["Ga", 0.0, 0.5, 0.2013], ["Ga", 0.1667, 0.8333, 0.2013], ["Ga", 0.0, 0.0, 0.2013], ["Ga", 0.1667, 0.3333, 0.2013], ["Ga", 0.3333, 0.6667, 0.2013], ["Ga", 0.3333, 0.1667, 0.2013], ["Ga", 0.5, 0.5, 0.2013], ["Ga", 0.6667, 0.8333, 0.2013], ["Ga", 0.5, 0.0, 0.2013], ["Ga", 0.6667, 0.3333, 0.2013], ["Ga", 0.8333, 0.6667, 0.2013], ["Ga", 0.8333, 0.1667, 0.2013], ["N", 0.1667, 0.6667, 0.2137], ["N", 0.3333, 1.0, 0.2137], ["N", 0.1667, 0.1667, 0.2137], ["N", 0.3333, 0.5, 0.2137], ["N", 0.5, 0.8333, 0.2137], ["N", 0.5, 0.3333, 0.2137], ["N", 0.6667, 0.6667, 0.2137], ["N", 0.8333, 1.0, 0.2137], ["N", 0.6667, 0.1667, 0.2137], ["N", 0.8333, 0.5, 0.2137], ["N", 0.0, 0.8333, 0.2137], ["N", 1.0, 0.3333, 0.2137], ["H", 0.3333, 1.0, 0.2334], ["H", 0.1667, 0.1667, 0.2334], ["H", 0.3333, 0.5, 0.2334], ["H", 0.5, 0.8333, 0.2334], ["H", 0.6667, 0.6667, 0.2334], ["H", 0.6667, 0.1667, 0.2334], ["H", 0.8333, 0.5, 0.2334], ["H", 0.0, 0.8333, 0.2334], ["H", 1.0, 0.3333, 0.2334], ["O", 0.0211, 0.7062, 0.8348], ["O", 0.7106, 0.2833, 0.6294], ["Nb", 0.3416, 0.4934, 0.9405], ["O", 0.4693, 0.0773, 0.8598], ["O", 0.0113, 0.5095, 0.58], ["Nb", 0.5568, 0.4715, 0.8034], ["Nb", 0.308, 0.6049, 0.7919], ["O", 0.8162, 0.6288, 0.9664], ["O", 0.7092, 0.6274, 0.8081], ["O", 0.5359, 0.0923, 0.7711], ["Nb", 0.9902, 0.336, 0.9414], ["O", 0.0493, 0.1641, 0.676], ["O", 0.6567, 0.018, 0.8931], ["O", 0.4065, 0.5063, 0.7948], ["Nb", 0.5505, 0.1689, 0.607], ["Nb", 0.3044, 0.8133, 0.9449], ["Ga", 0.7655, 0.5418, 0.8875], ["Ga", 0.1997, 0.9731, 0.5994], ["O", 0.1016, 0.1108, 0.914], ["O", 0.8548, 0.1958, 0.5795], ["O", 0.2691, 0.9099, 0.8023], ["O", 0.4721, 0.5148, 0.9658], ["O", 0.0021, 0.6804, 0.778], ["O", 0.5725, 0.3817, 0.7726], ["O", 0.9678, 0.5219, 0.7284], ["O", 0.983, 0.9044, 0.8179], ["Ga", 0.5049, 0.2606, 0.8612], ["O", 0.7081, 0.8077, 0.9127], ["Nb", 0.7814, 0.7473, 0.9384], ["O", 0.9981, 0.3435, 0.629], ["O", 0.3505, 0.2578, 0.873], ["O", 0.9936, 0.0036, 0.5783], ["O", 0.352, 0.7125, 0.5762], ["O", 0.5123, 0.8106, 0.8668], ["Nb", 0.6543, 0.9147, 0.6451], ["O", 0.5835, 0.0139, 0.627], ["O", 0.4361, 0.874, 0.9198], ["O", 0.969, 0.8389, 0.929], ["O", 0.4547, 0.4371, 0.5758], ["O", 0.2736, 0.7015, 0.6285], ["O", 0.9529, 0.6068, 0.8897], ["Nb", 0.3716, 0.6176, 0.6434], ["O", 0.083, 0.2428, 0.8716], ["Nb", 0.1226, 0.7605, 0.8954], ["Ga", 0.0076, 0.6668, 0.5967], ["Ga", 0.4427, 0.942, 0.793], ["O", 0.9512, 0.5749, 0.6282], ["O", 0.565, 0.9706, 0.8193], ["O", 0.8889, 0.1913, 0.9118], ["O", 0.5231, 0.7714, 0.6161], ["Nb", 0.7276, 0.2156, 0.8986], ["O", 0.067, 0.882, 0.8752], ["O", 0.8245, 0.361, 0.7732], ["O", 0.2365, 0.7365, 0.8736], ["Nb", 0.0729, 0.8045, 0.806], ["O", 0.1842, 0.2331, 0.6252], ["O", 0.4581, 0.2631, 0.6184], ["O", 0.1688, 0.8148, 0.5788], ["Ga", 0.9575, 0.0977, 0.8917], ["O", 0.1399, 0.5108, 0.7745], ["O", 0.4118, 0.7777, 0.7772], ["O", 0.6232, 0.2806, 0.5784], ["O", 0.3292, 0.6817, 0.9648], ["Nb", 0.6466, 0.2739, 0.7605], ["O", 0.2822, 0.6417, 0.825], ["Ga", 0.5026, 0.1639, 0.9502], ["Nb", 0.4079, 0.8371, 0.6027], ["O", 0.7278, 0.5585, 0.9221], ["O", 0.1799, 0.8629, 0.9653], ["O", 0.1743, 0.3499, 0.5803], ["O", 0.1512, 0.4067, 0.9182], ["O", 0.7679, 0.6649, 0.8637], ["O", 0.3569, 0.3621, 0.9207], ["O", 0.1503, 0.6752, 0.926], ["Nb", 0.8725, 0.4104, 0.6458], ["O", 0.164, 0.3811, 0.9651], ["O", 0.6654, 0.3075, 0.7249], ["O", 0.6501, 0.3242, 0.965], ["O", 0.7418, 0.032, 0.6723], ["O", 0.8839, 0.1914, 0.9643], ["O", 0.9392, 0.3441, 0.6762], ["Nb", 0.2555, 0.3394, 0.8871], ["O", 0.5108, 0.0041, 0.579], ["O", 0.5312, 0.3493, 0.8299], ["O", 0.8581, 0.6817, 0.5806], ["O", 0.6712, 0.3552, 0.8798], ["Ga", 0.9013, 0.1609, 0.6892], ["O", 0.2373, 0.9374, 0.9186], ["Nb", 0.5922, 0.0144, 0.8544], ["O", 0.2834, 0.1391, 0.58], ["Ga", 0.01, 0.3421, 0.5928], ["O", 0.236, 0.4743, 0.6624], ["O", 0.9642, 0.4732, 0.9639], ["O", 0.8017, 0.903, 0.629], ["Ga", 0.5528, 0.8212, 0.9036], ["O", 0.8521, 0.2207, 0.7182], ["Ga", 0.8004, 0.4759, 0.9474], ["Nb", 0.3384, 0.3276, 0.6029], ["O", 0.7314, 0.8221, 0.9662], ["O", 0.0435, 0.0259, 0.9667], ["O", 0.5723, 0.1743, 0.918], ["Ga", 0.1111, 0.2931, 0.6506], ["O", 0.8476, 0.3765, 0.9229], ["O", 0.7496, 0.1915, 0.86], ["O", 0.7149, 0.8211, 0.577], ["O", 0.4053, 0.4954, 0.6237], ["Ga", 0.3364, 0.6646, 0.8591], ["Nb", 0.9199, 0.8346, 0.8533], ["Nb", 0.1454, 0.0166, 0.9394], ["O", 0.3326, 0.1532, 0.9604], ["Ga", 0.9889, 0.5241, 0.7641], ["O", 0.4739, 0.999, 0.9652], ["Nb", 0.8455, 0.3812, 0.707], ["Nb", 0.8665, 0.8569, 0.5976], ["O", 0.3562, 0.9887, 0.6155], ["O", 0.433, 0.6394, 0.9183], ["O", 0.5206, 0.7523, 0.6648], ["O", 0.8, 0.454, 0.6766], ["O", 0.3309, 0.5063, 0.8694], ["O", 0.8707, 0.9599, 0.8675], ["O", 0.0302, 0.8509, 0.6144]]}, "definitions": "The barrier for holes is the channel's valence edge less the insulator's, and that for electrons is the insulator's conduction edge less the channel's. By our own rule, the glass's valence edge passes over one filled level for every 20 anions, which in oxides usually puts it 0.2 to 0.7 eV under the highest, and with nitrogen can put it further. Its conduction edge passes over up to as many empty levels that are spread over fewer than ten atoms.", "run_times": ["r²SCAN and HSE06 on the channel's crystal (4 atoms): 11 s on 16 vCPUs (Intel Xeon).", "melt, quench and vibrations of the glass with PET-MAD, 6 runs (105 atoms): 1,709 to 2,204 s each on 4 vCPUs (AMD EPYC, Intel Xeon).", "r²SCAN relaxation of the glass in the DFT code, 6 runs (105 atoms): 209 to 713 s each on 16 vCPUs (AMD EPYC).", "levels of the glass in the DFT code, once with HSE06 and twice with dielectric-dependent PBE0, 6 runs (105 atoms): 362 to 730 s each on 16 vCPUs (AMD EPYC, Intel Xeon).", "melt and quench of the insulator on the channel with PET-MAD, 10 runs (289 atoms): 791 to 2,173 s each on 16 vCPUs (AMD EPYC, Intel Xeon).", "r²SCAN relaxation of the stack in the DFT code, 10 runs (379 atoms): 375 to 1,860 s each on 16 vCPUs (AMD EPYC, Intel Xeon)."]}